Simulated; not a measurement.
{"formula": "CaLaPd", "space_group": "P2_1/c", "property": "orbital make-up of the electronic states", "method": {"name": "r²SCAN, with Löwdin's projections of the states", "program": "our DFT code", "known_error": "In our tests on 61 crystals, our DFT code and VASP agreed within 0.05 eV on a centre and 1 point on a share nine times in ten, but another choice of orbitals often changes a share by 10 to 60% of itself, and typically moves a centre by 0.1 eV, or by 0.3 for an early metal's d and 0.7 for a metal's p."}, "notes": ["Our DFT code projects the states on free atoms' orbitals, made orthogonal by Löwdin's method, and our own script averages over energy, so counts and shares are approximate.", "A shell's centre is the mean energy of the middle 80% of its filled states, over all its element's atoms, and its marks are the means around their 10% and 90% points. Its count includes its share of the bonds, so a formally empty shell has one too.", "Energies are from the Fermi level, and states are counted down to −12 eV, or −17 for La 5d. A shell may have gaps between its marks, so its centre is a mean and needn't be a level. Weight in a distant band can pull a mark far out, and the centre too.", "Densities of states are of both spins, and are converged to about 5%, except beside narrow peaks and in dips. Those at the Fermi level are averaged over about 0.1 eV, so beside a steep edge they take in its tail.", "The rest of the states lies in shells that aren't named, such as most elements' outer s, or in no orbital, as between the atoms. Most metals' empty p shells aren't projected on, so their neighbours' counts and shares take in part of that weight.", "The empty d shell of Ca is projected on for the shares, and not for the counts.", "The d shells of Ca and La are wide enough to take in part of the neighbours' states, so their weight in the filled states and at the Fermi level can be too high.", "The f shell of La is empty in the free atom, so its count is mixed in from other states, and its weight in the filled states and at the Fermi level depends much on the projection."], "structure": {"cell": {"a": 7.051, "b": 7.298, "c": 7.335, "beta": 97.24}, "sites": [["Ca", "4e", 0.1796, 0.1735, 0.3395], ["La", "4e", 0.3194, 0.6876, 0.4805], ["Pd", "4e", 0.4398, 0.0406, 0.687]], "relaxed_in": "r²SCAN", "starting_structure": "a calculated one from the Alexandria database"}, "values": {"filled_shells": {"La 5d": {"electrons_per_atom": 2.4, "centre_eV": -1.67, "lower_mark_eV": -3.9, "upper_mark_eV": -0.2}, "La 4f": {"electrons_per_atom": 0.1, "centre_eV": -2.26, "lower_mark_eV": -3.9, "upper_mark_eV": -0.2}, "Pd 4d": {"electrons_per_atom": 9.3, "centre_eV": -3.46, "lower_mark_eV": -4.0, "upper_mark_eV": -2.9}}, "states_at_the_fermi_level_per_eV_per_atom": 0.87, "mean_states_per_eV_per_atom_in_ranges_from_the_fermi_level": {"−1.5 to 0 eV": 0.6, "−0.3 to 0 eV": 0.85, "0 to 0.3 eV": 0.84, "0 to 1.5 eV": 1.22}, "shares_at_the_fermi_level_percent": {"La 5d": 50, "Ca 3d": 21, "Pd 4d": 4, "La 4f": 4, "the rest": 21}, "states_at_the_fermi_level_per_eV_per_atom_of_its_element": {"Ca 3d": 0.54, "La 5d": 1.3, "La 4f": 0.1, "Pd 4d": 0.11}}, "ground_state": {"method": "r²SCAN", "program": "our DFT code", "energy_above_hull_meV_per_atom": 63, "magnetic_order": "none"}, "notes_on_the_results": {"notes": ["Within 1.5 eV of the Fermi level the density of states, per eV and atom and averaged over about 0.1 eV, is highest (1.75) at +1.15 eV. Within 1.5 eV of the Fermi level it is lowest (0.45) at the lower end of that range."]}, "run_times": {"this_property": ["Our DFT code, r²SCAN single point with density of states, 2 runs (12 atoms, 5×5×5 k-mesh, 810-point k-mesh for the density of states): 63 s to 1.7 min each on 16 vCPUs (Intel Xeon).", "Of these, the runs added for the analysis of the shells (methods run: r²SCAN) used 17 vCPU-minutes.", "Of these, the runs added for the analysis of the Fermi level (methods run: r²SCAN) used 27 vCPU-minutes.", "A calculation may also rest on runs that weren't added for it."]}}